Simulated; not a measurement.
{"formula": "MnCr2O8", "space_group": "P-3", "property": "lattice thermal conductivity", "of": {"temperature_K": 300}, "method": {"name": "the phonons' Boltzmann equation with three-phonon, four-phonon and isotope scattering but none by spins, and wave-like tunnelling between branches, on forces from r²SCAN+U+rVV10", "program": "The DFT code, phono3py 4.13 and FourPhonon 1.3, with our own scripts for the force constants", "known_error": "In our test of r²SCAN+rVV10 near 300 K on 14 crystals of layers or chains, and none of molecules, it was typically a factor of 1.4 from the measured value, and mostly too high. None of those was a metal or a magnet, or held hydrogen."}, "notes": ["The crystal is taken as perfectly ordered, and any mixing of its elements on one kind of site, as in a solid solution, would usually lower the conductivity, and greatly if their masses differ widely.", "The conductivity is a mean over directions, for the perfect lattice as it is at 0 K, whether or not that survives to this temperature.", "The force constants were fitted to the forces in 128 randomly displaced supercells, with Born charges found by perturbation theory with PBEsol+U, on the crystal as relaxed in that, with a U of 2.8 eV on Cr and 3.9 eV on Mn.", "Across weak bonds the value is the least sure: in three layered crystals, other random supercells moved it by 11 to 24%, and the ratio of the best direction to the worst by up to 37%.", "The forces are those of the ferromagnetic state that was calculated, at 0 K. Heat that the spins carry is left out, and so is their scattering of phonons. That scattering would lower the lattice's part, above all where the spins are disordered. In our test at 300 K, MnF₂, MnO and MnTe, and NiO and Fe₂O₃ with a U, came out at 0.7 to 1.4 times their measured conductivities, but Cr₂O₃ at 3.4 times.", "The strongest bonds set the cubic forces' share, which says little of a loosely held atom.", "The carriers' medians are weighted by the heat that each mode carries, and that of the free path needn't be the product of the other two. These medians follow whichever modes still carry the heat, so more scattering can raise them.", "The carriers' speed along a direction is only its part that way, and the figures that name no direction are of the mean.", "Branches are counted from the lowest at each wavevector.", "The phonons' mesh has 847 wavevectors, and a listed mode's share of the heat is that of all its equivalent wavevectors together. The modes nearest Γ also stand for the longer waves that the mesh misses, so their shares, and those of the lowest frequencies, depend on the mesh.", "Tunnelling between branches is in the conductivity, and is left out of the shares of the heat and of the medians.", "An element's sites are numbered in the order in which the structure lists them.", "The heat capacity and the diffusivity too are the vibrations' alone.", "Wavevectors q are in the reciprocal axes of the conventional cell.", "The remaining notes are on the crystal's structure and ground state.", "In our tests on oxides, the gap in r²SCAN with a U missed measured ones by 0.5 eV on average, and was about as often too wide as too narrow.", "r²SCAN+U+rVV10 can choose the wrong magnetic order, or give one to a crystal that really has none."], "caution": "The crystal's structure or ground state is in some doubt; see the notes after the results.", "structure": {"cell": {"a": 4.97, "c": 6.618}, "sites": [["Mn", "1a", 0, 0, 0], ["Cr", "2d", "1/3", "2/3", 0.247], ["O", "2d", "1/3", "2/3", 0.4831], ["O", "6g", 0.0444, 0.325, 0.1658]], "relaxed_in": "r²SCAN+U+rVV10 (U = 1.7 eV on Mn and 1 eV on Cr)", "starting_structure": "a calculated one, made by putting other elements into a structure from the Materials Project or the Crystallography Open Database and relaxing it with the learned potential PET-OMat"}, "values": {"conductivity_W_per_m_K": 5.5, "conductivity_by_axis_W_per_m_K": {"a": 7.2, "b": 7.2, "c": 1.9}, "isotopically_pure_conductivity_W_per_m_K": 5.5, "conductivity_in_100_nm_grains_W_per_m_K": 3.8, "conductivity_by_axis_within_one_100_nm_grain_W_per_m_K": {"a": 5.1, "b": 5.1, "c": 1.2}, "frequency_below_which_heat_is_carried_in_100_nm_grains_cm-1": {"50%": 77, "90%": 260}, "percent_of_heat_by_the_lowest_three_branches_in_100_nm_grains": 72, "lattice_thermal_diffusivity_mm2_per_s": 2.4, "isochoric_heat_capacity_MJ_per_m3_K": 2.25, "heat_carriers": {"median_free_path_nm": 29, "median_speed_km_per_s": 2.9, "median_lifetime_ps": 8.9, "percent_of_heat_capacity_that_carries_half_the_heat": 1.2}, "heat_carriers_along_the_best_direction": {"median_speed_km_per_s": 2.5, "median_lifetime_ps": 8.0, "percent_of_heat_capacity_that_carries_half_the_heat": 0.83}, "heat_carriers_along_the_worst_direction": {"median_speed_km_per_s": 1.5, "median_lifetime_ps": 18, "percent_of_heat_capacity_that_carries_half_the_heat": 0.22}, "frequency_below_which_heat_is_carried_cm-1": {"50%": 60, "90%": 210}, "percent_of_heat_by_frequency_cm-1": {"0 to 50": 42, "50 to 100": 33, "100 to 150": 11, "150 to 200": 3, "200 to 250": 3, "250 to 300": 2, "300 to 350": 1, "over 350": 4}, "percent_of_heat_by_branch": {"1": 18, "2": 39, "3": 23, "4": 3, "5": 2, "6": 1, "7 to 33": 13}, "modes_that_carry_the_most_heat": [{"branch": 2, "at": "q = (1/11, 0, 0)", "equivalent_wavevectors": 6, "frequency_cm-1": 26, "speed_km_per_s": 3.8, "lifetime_ps": 70, "percent_of_heat": 7.1}, {"branch": 3, "at": "q = (1/11, 0, 0)", "equivalent_wavevectors": 6, "frequency_cm-1": 36, "speed_km_per_s": 5.1, "lifetime_ps": 31, "percent_of_heat": 5.7}, {"branch": 1, "at": "q = (1/11, 0, 0)", "equivalent_wavevectors": 6, "frequency_cm-1": 20, "speed_km_per_s": 2.9, "lifetime_ps": 45, "percent_of_heat": 2.7}, {"branch": 2, "at": "q = (0, 1/11, 1/7)", "equivalent_wavevectors": 6, "frequency_cm-1": 28, "speed_km_per_s": 3.0, "lifetime_ps": 46, "percent_of_heat": 2.6}, {"branch": 1, "at": "q = (1/11, 0, 1/7)", "equivalent_wavevectors": 6, "frequency_cm-1": 23, "speed_km_per_s": 2.7, "lifetime_ps": 46, "percent_of_heat": 2.1}, {"branch": 3, "at": "q = (1/11, 0, 1/7)", "equivalent_wavevectors": 6, "frequency_cm-1": 41, "speed_km_per_s": 4.1, "lifetime_ps": 19, "percent_of_heat": 2.0}, {"branch": 3, "at": "q = (0, 0, 1/7)", "equivalent_wavevectors": 2, "frequency_cm-1": 22, "speed_km_per_s": 3.0, "lifetime_ps": 64, "percent_of_heat": 1.6}, {"branch": 2, "at": "q = (1/11, 0, 1/7)", "equivalent_wavevectors": 6, "frequency_cm-1": 36, "speed_km_per_s": 3.7, "lifetime_ps": 18, "percent_of_heat": 1.6}], "heat_capacity_weighted_anharmonic_linewidth_percent_of_frequency": 2.0, "cubic_forces_at_classical_thermal_displacements_percent_of_harmonic": 15, "four_phonon_percent_of_heat_carrying_phonons_scattering": 13, "tunnelling_percent_of_conductivity": 5}, "ground_state": {"method": "r²SCAN+U+rVV10", "program": "dft", "energy_above_hull_meV_per_atom": 99, "magnetic_order": "ferromagnetic", "kind_of_order_is_decided_in_this_method": false}, "notes_on_the_results": {"notes": ["The conductivity would be 18% higher without four-phonon scattering, and 1% lower in the relaxation-time approximation.", "Our own correction for the longest sound waves, which phono3py's mesh samples poorly, gives 12% of the conductivity.", "The grains' walls are taken to scatter every phonon. The conductivity in grains includes 0.26 W/(m K) of tunnelling, which was calculated again with the walls' scattering added to the modes' widths. The values by axis within one grain include tunnelling.", "Tunnelling isn't calculated again for the mean values without four-phonon scattering and with one isotope of each element, but is held at 0.26 W/(m K).", "By the fitted force constants, the lowest optical mode at Γ is 96 cm⁻¹, with 80% of its kinetic energy on O (69% on O2 and 11% on O1) and 20% on Cr; and the lowest mode of the waves that double the cell, at A, is 48 cm⁻¹, moving the atoms mostly perpendicular to c, with 43% of its kinetic energy on O (38% on O2), 37% on Cr and 20% on Mn. A mode can be low because its atoms are heavy, so these shares needn't show which atom is held most loosely.", "A separate calculation of its harmonic spectrum, by frozen waves, found no imaginary mode at its own wavevectors.", "The remaining notes are on the crystal's structure and ground state.", "The magnetic order is undecided, since the lowest states are too close to rank with confidence."]}, "run_times": {"this_property": ["Drawing of randomly displaced supercells: 2 s on 4 vCPUs (AMD EPYC).", "r²SCAN+U+rVV10 single point, 132 runs (spin-polarised): from 9 s (33 atoms, 2×2×2 k-mesh) to 74 s (55 atoms, 40 k-points) on 16 vCPUs, summing to 45 min.", "PBEsol+U single point (11 atoms, 81 k-points, spin-polarised): 8 s on 4 vCPUs (AMD EPYC).", "PBEsol+U relaxation, 2 runs (11 atoms, spin-polarised): 10 s (72 k-points, 2 steps) and 26 s (81 k-points, 12 steps) on 4 vCPUs (AMD EPYC).", "PBEsol+U relaxation (11 atoms, 288 k-points, spin-polarised, 2 steps): 9 s on 16 vCPUs (AMD EPYC).", "PBEsol+U single point with band energies, 2 runs (11 atoms, 288 k-points, spin-polarised): 8 s (bands at 69 k-points) and 8 s (bands at 52 k-points) on 16 vCPUs (AMD EPYC).", "PBEsol+U single point with band energies (11 atoms, 288 k-points, bands at 21 k-points, spin-polarised): 21 s on 4 vCPUs (AMD EPYC).", "PBEsol+U DFPT permittivity and Born charges with their ground state (11 atoms, 144 k-points, further k-points of its own for the field's response, spin-polarised): 21 s on 16 vCPUs (AMD EPYC).", "phono3py and FourPhonon, phonon Boltzmann transport with three-phonon scattering and randomly sampled four-phonon processes, after a fit of force constants to given forces (11 atoms, 847 three-phonon q-points): 5.9 min on 16 vCPUs (AMD EPYC).", "Together these used 14 vCPU-hours."]}}